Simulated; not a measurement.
{"formula": "Ba2SrTeO6", "space_group": "Fm-3m", "property": "dielectric response", "method": {"name": "r²SCAN perturbation theory, at 0 K", "program": "dft", "known_error": "In our tests against measurements, in r²SCAN, electronic permittivities of main-group and closed-shell compounds were typically 4% too high (65 crystals)."}, "notes": ["The indices and the reflectance, at normal incidence, hold well below the gap and above the vibrations, and the polarisability is by Clausius and Mossotti's relation.", "Tensors have x along a and y in the plane of a and b, and a Born tensor is that of the atom at its site's listed position, with a row for each direction of the field.", "The listed frequencies are harmonic, at Γ and transverse, with each degenerate set given once, and a negative one is imaginary. Stability away from Γ wasn't calculated.", "The values leave out spin–orbit coupling.", "The remaining notes are on the crystal's structure and ground state.", "The gap in r²SCAN is typically 20 to 30% too narrow, by our tests."], "caution": "Some of these results are doubtful; see the notes after them.", "structure": {"cell": {"a": 8.605}, "sites": [["Ba", "8c", 0.25, 0.25, 0.25], ["Sr", "4a", 0, 0, 0], ["Te", "4b", 0.5, 0.5, 0.5], ["O", "24e", 0.2761, 0, 0]], "relaxed_in": "r²SCAN", "starting_structure": "a calculated one from the Open Quantum Materials Database"}, "values": {"static_permittivity": null, "electronic_permittivity": 3.63, "ionic_permittivity": null, "refractive_index": 1.91, "principal_refractive_indices": [1.906, 1.906, 1.906], "birefringence": 0.0, "reflectance_below_the_gap": 0.097, "electronic_polarisability_Å3_per_formula_unit": 17.8, "static_permittivity_tensor": null, "electronic_permittivity_tensor": [[3.63, 0, 0], [0, 3.63, 0], [0, 0, 3.63]], "born_charges_e": [{"site": "Ba", "mean": 2.71}, {"site": "Sr", "mean": 2.79}, {"site": "Te", "mean": 4.87}, {"site": "O", "mean": -2.18, "tensor": [[-2.87, 0, 0], [0, -1.84, 0], [0, 0, -1.84]]}], "infrared_active_frequencies_cm-1": [84, 199, 365, 661], "permittivity_that_each_adds": null, "other_optical_frequencies_cm-1": [-102, 84, 235, 386, 621, 752], "highest_polar_longitudinal_frequency_cm-1": 735}, "ground_state": {"method": "r²SCAN", "program": "dft", "energy_above_hull_meV_per_atom": 8, "magnetic_order": "none"}, "notes_on_the_results": {"notes": ["The static permittivity is too unsure to count as a result. A vibration at Γ is imaginary, at 102i cm⁻¹, so in r²SCAN the crystal would distort, unless zero-point motion or heat holds it. The ions' response holds only at a minimum. Moving the atoms along the vibration at 102i cm⁻¹ would lower the space group to I4/m, R-3 or C2/m, or further, depending on how its components are combined. As calculated, the static permittivity would be 23.7.", "The lowest optical vibration's kinetic energy is 100% O, and the highest one's 100% O.", "The structure's symmetry forbids piezoelectricity.", "The remaining notes are on the crystal's structure and ground state.", "The crystal lies 8 meV per atom above another structure of this formula, one from the Materials Project in space group R-3."]}, "run_times": {"this_property": ["r²SCAN DFPT Γ-point phonons, permittivity and Born charges with their ground state (10 atoms, 4×4×4 k-mesh, further k-points of its own for the field's response): 43 s on 4 vCPUs (Intel Xeon)."]}}